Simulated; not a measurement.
{"formula": "CaMgZn17", "space_group": "R3m", "property": "optical response and colour of a metal", "method": {"name": "r²SCAN", "program": "dft", "known_error": "In our tests on 21 metals, its reflectance near 633 nm missed the measured one by 4 percentage points in the median, but by 19 to 28 in copper, TiN and AuAl₂, and in an earlier test by 38 in VN."}, "notes": ["The spectrum is that of independent particles, without local fields or spin–orbit coupling. The free electrons' damping isn't calculated, but taken as 0.1 eV. The transitions between bands are smeared by 0.1 eV, and their lifetimes, which would smooth peaks and dips, are left out.", "A reflectance is a flat surface's at normal incidence, and the colour is that of its mirror reflection in daylight. They and ε are means over polarisations. The film is free-standing and has that mean ε, and the sunlight is AM1.5G. The sphere is far smaller than the wavelength, and a value for a range is a mean over photon energy. The dip is the lowest clear local minimum from 390 to 750 nm, and its place is only rough.", "The lowest plasmon is taken as the first energy at which ε₁ rises through zero with an ε₂ under 2, or under 5 if that zero is sharp. The strongest peak of energy loss can lie far higher. Over 8 eV ε₁ often grazes zero, so the plasmon can be many eV wide, and another zero could have counted. Its energy hasn't been tested against measurement."], "values": {"unscreened_plasma_energy_of_free_electrons_eV": 5.15, "least_unscreened_plasma_energy_over_polarisations_eV": 5.07, "polarisation_of_plasmon_and_onset": "none, as they are those of the mean ε", "lowest_plasmon_eV": 11.91, "interband_onset_eV": null, "reflectance_percent": {"450 nm": 77, "550 nm": 75, "633 nm": 73, "650 nm": 72}, "permittivity_at_633_nm": {"ε1": -19, "ε2": 35}, "dip_in_reflectance": {"wavelength_nm": 720, "reflectance_percent": 72}, "interband_ε2": {"0.5 eV": 189, "0.75 eV": 101, "1 eV": 53, "1.25 eV": 38, "1.5 eV": 38, "2 eV": 34, "3 eV": 12, "5 eV": 2.9}, "plasmonic_quality_−ε1/ε2_at_633_nm": 0.55, "colour_CIELAB": {"L*": 89, "a*": -1, "b*": -1, "C*": 2}, "sunlight_absorbed_by_an_opaque_piece_percent": 23, "daylight_through_a_10_nm_film_percent": 11, "width_of_hyperbolic_range_eV": 0.0, "absorption_of_a_small_sphere_in_water_um2_per_um3": {"400 to 700 nm": 7.8, "700 to 1350 nm": 2.7}, "mean_interband_ε2_from_800_to_2500_nm": 73}, "structure": {"cell": {"a": 8.875, "c": 12.956}, "sites": [["Ca", "3a", 0, 0, 0], ["Mg", "3a", 0, 0, 0.3095], ["Zn", "3a", 0, 0, 0.5544], ["Zn", "3a", 0, 0, 0.7576], ["Zn", "9b", 0.1657, 0.8343, 0.1463], ["Zn", "9b", 0.1703, 0.8297, 0.4972], ["Zn", "9b", 0.1719, 0.8281, 0.8401], ["Zn", "18c", 0.0347, 0.3641, 0.3278]], "relaxed_in": "r²SCAN", "starting_structure": "a calculated one from the Alexandria database"}, "ground_state": {"method": "r²SCAN", "program": "dft", "energy_above_hull_meV_per_atom": 57, "magnetic_order": "none"}, "notes_on_the_results": {"notes": ["The free electrons' plasma energy is 5.15 eV (5.2 across c and 5.1 along c). With the transitions between bands, the lowest plasmon lies at 11.91 eV, where the mean ε₁ rises through zero and ε₂, with the free electrons' part, is 0.68.", "The mean ε₂ of the transitions between bands is already over 1 at 0.3 eV, the lowest energy that is looked at, so no onset is given. A clear window, in which it stays under 1 just above the plasmon, is looked for only where the plasmon lies under 5 eV.", "The absorption of a small sphere of it in water has no strong, clear peak between 0.5 and 5 eV, but rises to 94 μm² per μm³ by 5 eV. The sphere's plasmon needs ε₁ near −3.5 and a small ε₂."]}, "run_times": {"this_property": ["r²SCAN single point with independent-particle optics (19 atoms, 200 k-points, 207 bands, k·p interpolation between the k-points): 4.2 min on 4 vCPUs (Intel Xeon)."]}}